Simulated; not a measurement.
{"property": "capture of carriers at a defect's level", "host": "β-Si₃N₄", "formula": "Si3N4", "space_group": "P6_3/m", "defect": "Ge on a site of Si next to a vacancy of N", "symbol": "Ge_Si–v_N", "level": "(-2/-3)", "lies_on": "site 2 of N's 2 kinds (3 Si at a mean 1.74 Å in the crystal)", "method": "Every value is calculated by DFT, and not measured, in our plane-wave PAW DFT code. Each is under its method's name: the screened hybrid HSE06; DD-r²SCAN, which is r²SCAN with a share of 1/ε∞ = 0.248 of unscreened exact exchange; the middle-range hybrid HISS; or plain r²SCAN, whose gap is too narrow. The cell has 168 sites, on r²SCAN's lattice, with one mean-value k-point and smooth cutoffs centred on 480 eV (HSE06 and HISS) and 510 eV (DD-r²SCAN and r²SCAN). Each charge's start came from a search of many sites, shapes and spins in r²SCAN and HSE06, on an earlier build. HSE06 relaxed those starts. To find two states that a downhill path joins, one charge's structure is then given the other charge and relaxed. Each method relaxed both states at those spins, and followed each along the line through the minima, with closed shells kept unpolarised. Lower electronic states were searched for at both minima's structures, and not at the other points. The points take a looser SCF tolerance than the default, which moved a test's energy by under 0.2 meV. Where the carrier leaves its orbital on the defect, the difference of the two curves is extended as a straight line. Levels have Kumagai and Oba's correction (Phys. Rev. B 89, 195205), and count from that method's own band edges. The ions beyond the cell are added, as a second vibration that a point charge displaces, to the relaxation energies, Huang–Rhys factors, light, barriers and cross-sections. Cross-sections follow Alkauskas, Yan and Van de Walle (Phys. Rev. B 90, 075202), on each method's anharmonic curves. All take HSE06's electron–phonon coupling with the bands within 26 meV of the edge, uncorrected for the cell's charge, and a point charge's Sommerfeld factor at HSE06's harmonic mean mass. That analysis is by our own code. There is no spin–orbit coupling, dispersion term, vibrational entropy or narrowing of the gap by vibrations.", "lab_check": {"result": "This kind missed most of the marks that were set before it was compared with measurements. Only its levels passed. The figures are HSE06's, mostly for Si, Ge and GaN, and no gate oxide or silicon nitride was checked.", "levels": "Passed in HSE06 and DD-r²SCAN, and missed in the other two. 55 of 57 were found, and missed by 0.13 eV on average (10% of the gap), and by up to 0.67. DD-r²SCAN's missed by 0.13, HISS's by 0.18 and r²SCAN's by 0.28. Differences within a host missed by 0.14 eV, which is 90% of their mean size, though those over 0.2 eV had the right sign in 93% of pairs. The only three in oxides (Ga₂O₃ and ZnO) were all about 0.4 eV too shallow (34 to 71% of their depth). HSE06's gaps of GaN and AlN are 8% too narrow, and the other hybrids' 5 to 16% too wide. Oxides' gaps may be further off.", "relaxation_energies": "Missed. 20 were too large by 0.17 eV on average (53% of the measured mean), as an offset and not a factor, and the other hybrids' were larger still. In GaN about 0.07 eV of that comes from how the measured ones are defined. Changes within a host were good to 28%, and those over 0.1 eV had the right sign in 96% of pairs. Ten phonon energies were 37% too low, largely as they leave out the ions beyond the cell.", "light": "Missed. All 16 energies were too low, by 0.45 eV on average (17%; DD-r²SCAN's missed by 12% and HISS's by 11%) and by up to 1.3 in ZnO, though changes over 0.2 eV within a host all had the right sign. Ten widths in GaN were within 11% on average, but their order was unreliable.", "cross_sections": "Missed badly. 30 of 44 got a value. The 16 that release under three times their relaxation energy were off by a median factor of 10, and by up to 10⁵. The other 14 were off by a median factor of about 6,000, and by up to 10¹⁰ or more, nearly all too low, as were all 7 at attractive centres.", "barriers": "Missed. The cross-sections' own had a value for only 11, which missed by 0.02 eV on average, or as much as their size. Of the 16 classical barriers on the curves, 8 were under 0.1 eV, and the rest were 0.12 to 2.3 eV. So a high barrier or a small cross-section here doesn't show that the real capture is slow."}, "known_error": "A random sample, of 69 levels of 25 defects, was repeated in HSE06 in a cell about twice as large, at one k-point. In gaps over 2 eV the levels moved by 0.3% of the gap on average, the relaxation energies by 1.5% of their mean and the barriers by 5% of theirs. In narrower gaps those were 1.3%, 7% and 27%, the last mostly in a few cases. Cross-sections typically moved under twofold, but at worst by over 10⁵ (in Ge). By the later, fuller set of those repeats, about one in nine distances between the minima, and one in seven Huang–Rhys factors, moved by 10% or more. Searching 26 crossings in all coordinates changed their barriers by about 20% of their mean, and lowered 5 by over 0.1 eV. In a small cell, VASP's HSE06 repeated 172 sums of the two relaxation energies to 0.3% of their mean in the wider gaps, and to 0.5% in the narrower. In one more it ended in another electronic state, and was 55% higher. A barrier that rests on an extended curve is rough. Searching 61 defects again, with three times the random moves, found a lower state at 7 of their 183 stable charges (4%).", "definitions": "Q is the mass-weighted distance along the straight line from the higher charge's minimum (x = 0) to the lower's (x = 1). A charge's relaxation energy is its energy at the other's structure above its own minimum. Its phonon energy is from the cell's curvature along Q about that minimum, and its Huang–Rhys factor counts the phonons in its relaxation. A barrier on the curves is the least classical energy at which the two states meet, with the carrier at its band's edge. Tunnelling or a crossing off the line can make a real activation energy far lower, and a repulsive centre's field adds to it. Marcus's is (released − λ)²/4λ, for the mean relaxation energy λ, where the two are within twofold. A capture is inverted if it releases more than the final charge's relaxation energy. Light's energies are vertical ones, between the level and that band's edge. They're given where they lie in the gap and both charges keep the carrier on the defect, and don't show that it glows. A width is at half height, for a Gaussian. It takes one vibration along the line for all those in the cell, and so is narrower than they would give wherever soft and stiff ones both take part. A cross-section is for direct capture by many phonons alone, into one final structure, and is the coefficient over √(3kT/m), with the density-of-states mass. It leaves out capture through excited or hydrogen-like states, other vibrations, Auger capture and light, so a real one can be far larger. The carrier is taken to be in its band, though many oxides trap holes by themselves. A host's atom between the sites, with an empty site beside it, has sometimes just swung aside by about 1 Å, with its bonds whole. A small v is a vacancy.", "notes_with_values_in_HSE06_unless_they_name_another_method": ["Some of these results are doubtful; see the notes after them."], "band_gap_eV": {"HSE06": 5.77, "DD-r²SCAN": 6.95, "HISS": 6.62, "r²SCAN": 4.99}, "level_above_valence_band_eV": {"HSE06": 4.07, "DD-r²SCAN": 4.69, "HISS": 4.6, "r²SCAN": 3.51}, "distance_between_the_minima_u½Å": {"HSE06": 2.59, "DD-r²SCAN": 2.7, "HISS": 2.76, "r²SCAN": 2.55}, "longest_move_of_an_atom_Å": {"HSE06": 0.26, "DD-r²SCAN": 0.27, "HISS": 0.28, "r²SCAN": 0.25}, "part_of_each_relaxation_energy_from_ions_beyond_the_cell_eV": 0.21, "states": [{"charge": -2, "net_spin_μB": 1, "structure_in_HSE06": "One Ge lies between the sites, with 2 N at 2.03 Å and 2 Si at 2.59 Å. A 3-fold site of N is empty, 1.50 Å from the Ge. A 4-fold site of Si is empty, 1.42 Å from the Ge. The two empty sites are 1.73 Å apart.", "relaxation_energy_eV": {"HSE06": 1.04, "DD-r²SCAN": 1.09, "HISS": 1.08, "r²SCAN": 1.01}, "phonon_energy_meV": {"HSE06": 33, "DD-r²SCAN": 33, "HISS": 33, "r²SCAN": 33}, "Huang_Rhys_factor": {"HSE06": 27.0, "DD-r²SCAN": 28.0, "HISS": 28.0, "r²SCAN": 26.0}}, {"charge": -3, "net_spin_μB": 0, "structure_in_HSE06": "One Ge lies between the sites, with 2 N at 2.22 to 2.23 Å and 2 Si at 2.37 Å. A 3-fold site of N is empty, 1.24 Å from the Ge. A 4-fold site of Si is empty, 1.41 Å from the Ge. The two empty sites are 1.73 Å apart.", "relaxation_energy_eV": {"HSE06": 1.06, "DD-r²SCAN": 1.15, "HISS": 1.18, "r²SCAN": 1.04}, "phonon_energy_meV": {"HSE06": 34, "DD-r²SCAN": 34, "HISS": 34, "r²SCAN": 34}, "Huang_Rhys_factor": {"HSE06": 27.0, "DD-r²SCAN": 29.0, "HISS": 31.0, "r²SCAN": 26.0}}], "electron_capture": {"reaction": "Ge_Si–v_N(-2) + e⁻ → Ge_Si–v_N(-3)", "centre": "repulsive", "energy_released_eV": {"HSE06": 1.7, "DD-r²SCAN": 2.26, "HISS": 2.02, "r²SCAN": 1.48}, "barrier_on_the_curves_eV": {"r²SCAN": 0.05}, "Marcus's_barrier_eV": {"HSE06": 0.1, "DD-r²SCAN": 0.29, "HISS": 0.17, "r²SCAN": 0.05}, "emitted_light_eV": {"HSE06": 0.63, "DD-r²SCAN": 1.11, "HISS": 0.84, "r²SCAN": 0.44}, "its_width_at_0_K_eV": {"DD-r²SCAN": 0.56, "HISS": 0.56}, "absorbed_light_that_frees_the_carrier_eV": {"HSE06": 2.74, "DD-r²SCAN": 3.35, "HISS": 3.11, "r²SCAN": 2.49}, "doubts_on_the_cross_section": "The coupling along the line is very weak, as it is where symmetry forbids it, so other vibrations, or a band just past the edge, may carry the capture. A point charge overstates the repulsion of so heavy or weakly screened a carrier.", "direct_multiphonon_cross_section_at_300_K_cm²": {"HSE06": 1.4e-23, "DD-r²SCAN": "under 1e-24", "HISS": 3.6e-24, "r²SCAN": 4.1e-23}, "in_HSE06": {"coupling_eV_per_u½Å": 0.001, "coupling_taken_at": "Ge_Si–v_N(-3)", "Sommerfeld_factor_at_300_K": 1.1e-05, "coefficient_at_300_K_cm³_per_s": 1.9e-16, "cross_section_cm²": {"150 K": "under 1e-24", "450 K": 1e-22}, "its_activation_energy_near_300_K_eV": 0.14}}, "hole_capture": {"reaction": "Ge_Si–v_N(-3) + h⁺ → Ge_Si–v_N(-2)", "centre": "attractive", "energy_released_eV": {"HSE06": 4.07, "DD-r²SCAN": 4.69, "HISS": 4.6, "r²SCAN": 3.51}, "barrier_rests_on_an_extended_curve_in": "HSE06, DD-r²SCAN, HISS and r²SCAN", "barrier_on_the_curves_eV": {"HSE06": "over 2.5", "DD-r²SCAN": "over 2.5", "HISS": "over 2.5"}, "Marcus's_barrier_eV": {"HSE06": 2.16, "DD-r²SCAN": "over 2.5", "HISS": "over 2.5", "r²SCAN": 1.5}, "emitted_light_eV": {"HSE06": 3.03, "DD-r²SCAN": 3.6, "HISS": 3.52, "r²SCAN": 2.49}, "its_width_at_0_K_eV": {"HSE06": 0.53, "r²SCAN": 0.53}, "absorbed_light_that_frees_the_carrier_eV": {"HSE06": 5.13, "DD-r²SCAN": 5.84, "HISS": 5.78, "r²SCAN": 4.55}, "doubts_on_the_cross_section": "In HSE06 the capture releases over three times its relaxation energy, where one vibration gives far too little, and other routes usually take over. An attractive centre often captures much faster through its hydrogen-like states.", "direct_multiphonon_cross_section_at_300_K_cm²": {"HSE06": "under 1e-24", "DD-r²SCAN": "under 1e-24", "HISS": "under 1e-24", "r²SCAN": "under 1e-24"}, "in_HSE06": {"coupling_eV_per_u½Å": 0.012, "coupling_taken_at": "Ge_Si–v_N(-2)", "Sommerfeld_factor_at_300_K": 62.0}}, "agreement_between_methods": {"the_level_lies": {"in the gap's upper half": "HSE06, DD-r²SCAN, HISS and r²SCAN"}, "the_lower_barrier_on_the_curves_is": {"the electron's": "HSE06, DD-r²SCAN, HISS and r²SCAN"}, "the_electron's_capture_is": {"inverted": "HSE06, DD-r²SCAN, HISS and r²SCAN"}, "the_hole's_capture_is": {"inverted": "HSE06, DD-r²SCAN, HISS and r²SCAN"}, "range_of_λ_among_the_hybrids_as_percent_of_its_mean": 7}, "atoms_in_HSE06": {"orbital_that_takes_the_carrier": "By Löwdin's projections at x = 0.5 and one k-point, which can make like atoms differ, it has 25% on Si2 (mostly p), 25% on Si1 (mostly p), 16% on Ge1 (mostly p), 5% on N2 (mostly p) and 5% on N3 (mostly p), and 2% on the half of the atoms that is furthest from the defect.", "bonds_and_near_distances_that_change_most_Å_from_-2_to_-3": ["Si2–Ge1 2.593 → 2.371", "Si1–Ge1 2.591 → 2.371", "N3–Ge1 2.026 → 2.230", "N2–Ge1 2.025 → 2.224", "Si2–Si1 2.872 → 3.012", "Si2–N5 1.756 → 1.789", "Si1–N4 1.756 → 1.789"], "shortest_distances_between_a_vacancy's_neighbours_Å": ["Si–Ge 2.59 → 2.37 (3.05 in the perfect crystal)", "Si–Ge 2.59 → 2.37 (3.05 in the perfect crystal)", "Si–Si 2.87 → 3.01 (2.91 in the perfect crystal)"], "columns": "atom | place at x = 0, in Å from the defect's middle | move to x = 1, in Å | moments at x = 0 and 1, in μB | Bader charges likewise", "nearest_atoms": ["Ge1 | -0.42 0.66 0.00 | -0.06 -0.25 0.00 | 0.15 0.00 | 0.88 0.63", "Si1 | -1.25 -1.34 1.44 | 0.04 0.07 0.07 | 0.23 0.00 | 2.20 2.03", "Si2 | -1.25 -1.34 -1.44 | 0.04 0.07 -0.07 | 0.23 0.00 | 2.20 2.03", "N1 | 2.32 -0.92 0.00 | 0.01 -0.01 0.00 | 0.00 0.00 | -2.31 -2.30", "N2 | 0.81 1.21 1.51 | 0.09 0.00 0.04 | 0.04 0.00 | -2.21 -2.24", "N3 | 0.81 1.21 -1.52 | 0.09 0.00 -0.04 | 0.04 0.00 | -2.21 -2.24", "N4 | -1.50 -3.08 1.47 | 0.01 0.04 0.02 | 0.01 0.00 | -2.39 -2.40", "N5 | -1.50 -3.08 -1.48 | 0.01 0.04 -0.02 | 0.01 0.00 | -2.39 -2.40"]}, "curves_in_HSE06": {"columns": "x | Q in u½Å | the cell's energy in eV above its own minimum, of Ge_Si–v_N(-2) | of Ge_Si–v_N(-3). Brackets mark a point that the curve leaves out, as one charge's electrons are changing their state there or before it, and a dash one that wasn't obtained.", "points": ["-1.68 | -4.37 | 2.606 | (5.478)", "-1.25 | -3.23 | 1.407 | 3.982", "-0.82 | -2.14 | 0.606 | 2.707", "-0.40 | -1.05 | 0.144 | 1.650", "0.00 | 0.00 | 0.000 | 0.858", "0.25 | 0.65 | 0.054 | 0.490", "0.50 | 1.30 | 0.213 | 0.221", "0.75 | 1.94 | 0.475 | 0.056", "1.00 | 2.59 | 0.837 | 0.000", "1.40 | 3.62 | (1.151) | 0.145", "1.80 | 4.68 | – | 0.605", "2.22 | 5.75 | – | 1.400", "2.66 | 6.89 | – | 2.591"]}, "repeats": {"HSE06_in_84_sites_at_one_k_point": {"level_above_valence_band_eV": 4.03, "distance_u½Å": 2.54, "relaxation_energies_eV": [1.04, 1.07], "barriers_eV": {"electron": 0.11, "hole": "over 2.5"}, "sum_of_that_cell's_own_two_relaxation_energies_at_those_structures_eV": {"HSE06 in our DFT code": 1.603, "HSE06 in VASP 6.6.1, at 600 eV": 1.602}}}, "host_crystal": {"primitive_cell_Å": ["0.0000 0.0000 -2.9061", "3.8027 -6.5865 0.0000", "-7.6055 0.0000 0.0000"], "supercell_matrix": [[0, 2, 1], [0, 1, -1], [-4, -1, 0]], "nearest_image_Å": 13.2, "means_over_directions_in_r²SCAN": {"optical_permittivity": 4.02, "static_permittivity": 7.75, "mean_longitudinal_optical_phonon_meV": 130}, "masses_of_one_band_and_valley_in_HSE06": {"electron": {"density_of_states": 0.71, "harmonic_mean": 0.47}, "hole": {"density_of_states": 1.0, "harmonic_mean": 0.96}}}, "notes_on_the_results": {"notes_with_values_in_HSE06_unless_they_name_another_method": ["This Ge_Si–v_N(-2) lies 0.69 eV above the lowest that was found at that charge, and so is metastable. The level between the two charges' lowest states is at 4.75 eV from the valence band's edge.", "In Ge_Si–v_N(-2), Ge has left its site.", "In Ge_Si–v_N(-3), Ge has left its site.", "In DD-r²SCAN and HISS the carrier changes its orbital on the defect between the minima. The curves keep to one orbital, so barriers beyond that change are less sure."]}, "run_times": ["HSE06 relaxation and search for lower electronic states in our DFT code, 4 runs (167 atoms): 16 to 23 s each on one H200.", "HSE06 in our DFT code: both charges' relaxations, the points of both curves, and the searches for lower electronic states, 2 runs (83 to 167 atoms): 83 to 137 s each on one H200.", "HSE06 relaxation of the perfect supercell, and band edges in the primitive cell, in our DFT code, 2 runs (84 to 168 atoms): 14 to 27 s each on one H200.", "HSE06 electron–phonon couplings with the band edges in our DFT code (167 atoms): 92 s on one H200.", "DD-r²SCAN in our DFT code: both charges' relaxations, the points of both curves, and the searches for lower electronic states (167 atoms): 169 s on one H200.", "DD-r²SCAN relaxation of the perfect supercell, and band edges in the primitive cell, in our DFT code (168 atoms): 17 s on one H200.", "HISS in our DFT code: both charges' relaxations, the points of both curves, and the searches for lower electronic states (167 atoms): 221 s on one H200.", "HISS relaxation of the perfect supercell, and band edges in the primitive cell, in our DFT code (168 atoms): 37 s on one H200.", "r²SCAN in our DFT code: both charges' relaxations, the points of both curves, and the searches for lower electronic states (167 atoms): 415 s on 32 vCPUs (AMD EPYC).", "r²SCAN relaxation of the perfect supercell, and band edges in the primitive cell, in our DFT code (168 atoms): 12 s on 32 vCPUs (AMD EPYC)."]}